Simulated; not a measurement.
{"title": "Selective deposition: binding and first reactions of PCl₃ [phosphorus trichloride] on Si(110), with one H on each top Si atom", "notation": "A star marks what is bound to the surface.", "series": [{"series": "Selective deposition: PCl₃ [phosphorus trichloride] on each surface", "what_changes": "the surface"}, {"series": "Selective deposition: each precursor on Si(110), with one H on each top Si atom", "what_changes": "the precursor"}], "method": {"slab": "The slab was cut from the bulk crystal, with 5 atomic layers and an H-capped back. The lowest layer and its H are held. For this record DFT relaxed all but the 24 held atoms of the slab's 84 (Si₆₀H₂₄), in a periodic cell of 11.53 by 10.87 Å at 90° (1.25 nm²) that is 27.5 Å high.", "dft": "Plane-wave PAW DFT, with a cutoff of 510 eV (around which the plane waves fade out), a 2×2 mesh of k-points shifted from Γ by 0.5 and 0.5 of a step, Gaussian smearing of 0.01 eV and a dipole correction. Each gas is one molecule in a box, at the same cutoff. Structures were converged on r²SCAN+rVV10's own forces, to 0.03 eV/Å unless a doubt says otherwise, by our optimiser, in which a learned potential only chooses the next point. Each energy is then a single point with a search for lower electronic states, magnetic ones included. The values in HSE06-D3(BJ), optB88-vdW, rev-vdW-DF2 and ωB97M-V are such single points on r²SCAN+rVV10's structures, and not those methods' own minima or saddles. ωB97M-V was run only where r²SCAN+rVV10 gives the slab a gap of over 1.2 eV in all the states concerned.", "search_for_poses": "Poses of the whole molecule were proposed by the learned potential PET-MAD-S 1.6.0 and another learned potential, from 208 starts and by brief heating. DFT relaxed 6 of the lowest. The bound state is the lowest that stayed whole, of those and of the reactions' own starts, and a lower one may exist.", "search_for_reactions": "The sorts of reaction were chosen by rule, from the molecule's groups and the face's sites. Each was searched with the potential PET-MAD (PET-MAD-S 1.6, learned from r²SCAN without spin), with D3(BJ) added, from many docked starts at a few sites of each kind and from the lowest poses, by climbing from half-made bonds and by driving them. A second search with a learned potential proposed further paths. DFT followed the likeliest paths of the likeliest sorts, going by their tops and by how firmly their products are held. A product is its own path's, and a lower one may lie at another site. A saddle has a negative curvature in DFT, and was followed down on both sides. No barrier was searched for between the gas, the bound state and a path's own start. A lower path, or another reaction altogether, may exist.", "warnings": "The optimiser's points go through the program's interface for dynamics, which can warn of a trajectory's energy whenever the search jumps to an unrelated structure. A real change of electronic state at a given structure shows against its single point, and is then listed as a doubt.", "states": "All of these are r²SCAN+rVV10's, unless a key names another method. An atom's number is its place in the cell, and a bonded neighbour is any atom within about 1.3 times the sum of the covalent radii, which at a saddle can be a mere contact. Energies count from the surface before the step, with any arriving gas far away. An imaginary wavenumber is from DFT's curvature along a direction that the optimiser's model gave, so its size is a lower limit. Bader's charges are left out where their basins were doubtful, and on a slab with covalent bonds between like atoms, where their signs can mislead. Löwdin's are on another scale, and are too positive by the electrons that their orbitals miss, as their mean shows. A slab's gap and edges are those of the whole thin slab at its k-points, surface states and underside included, so they aren't the material's own. Those points omit Γ, so they can overstate even the slab's gap, and serve only to compare states. Where a molecule has no bound empty level, its LUMO is a state of its box. The dipole is the whole cell's, and is positive where its positive end is on top. Lists of vibrations hold the other atoms still, and so can give a smaller imaginary one. Positions are those of the molecule and the atoms that hold it, with the vacuum along +z."}, "known_errors": ["This method's transition states missed our check against measurements: r²SCAN+rVV10 put 18 of 19, mostly of small molecules on silicon and metals, lower against the gas than experiments do, and was off by 0.38 eV on average (76% of their mean size, or 3.7 decades in a rate at 250 °C), and rev-vdW-DF2 by 0.30 eV (59%). A second check judged r²SCAN+rVV10's mean errors by pass marks that we fixed beforehand. Its measurements are mostly of small molecules, and its desorptions mostly of weakly bound ones, near 200 K. The 55 free-energy barriers to desorption from metals were 22% off, mostly too high, which passes, but is no better than guessing one value for all (rev-vdW-DF2 was 30% off, mostly too low, and misses). Without Au and Ag r²SCAN+rVV10's error is 32%, which would miss. The 31 on bare oxides and graphite were 18% off, which passes (rev-vdW-DF2 was 29% off, and misses). The 20 prefactors of desorption were 1.5 decades off, mostly too high, which only just passes, but is no better than guessing one value for all. The 16 free-energy barriers to a first reaction on metals were 26% off, mostly too low, which misses (rev-vdW-DF2 was 26% off, mostly too low, and misses). The 14 free-energy barriers to a layer's decomposition on metals were 51% off, mostly too high, which misses, and is no better than guessing one value for all (rev-vdW-DF2 was 50% off, and misses). The worst was four times too high, in a perfect layer that left its fragments no free site, and 3 more layers gave no value. The 10 chances that a precursor reacts at a collision were 4.2 decades off, too high in 8, which misses, and is no better than guessing one value for all (rev-vdW-DF2 was 4.0 decades off, too high in 8, and misses). About half of those references are our estimates from the dose that saturates a face, whereas the calculation is for its best site. The 12 chances that H₂ or CH₄ reacts at a collision with a metal were 1.6 decades off, too high in 12, which passes (rev-vdW-DF2 was 1.0 decades off, too high in 10, and passes). The 43 full layers' densities were 27% off, which misses. On metals the outcome was right for 42 of 43 molecules that react on heating, and 18 of 27 that leave whole, which misses. Another 5 of its slowest cases hadn't ended. No rate was checked for a precursor of Mo, Ru or Hf, on a native oxide, or for any precursor on a layer.", "In r²SCAN+rVV10, 39 bound states moved by 0.02 eV on average (1% of the binding), and by 0.2 eV at most. The tops of 34 fastest reactions moved by 0.11 eV (11% of the barrier): four were lower by 0.1 to 0.5 eV, and three were higher, the worst by 0.8 and 1.2 eV. Once a slower reaction's top fell by 0.5 eV, which made it the fastest. Both searches share their potentials and their rules for sites, so they can miss the same path.", "Outside the rates, energies are electronic ones, extrapolated to no smearing, with no zero-point, thermal or entropy terms and no spin–orbit coupling. They hold for this slab and coverage, and the slab's size wasn't varied for this case.", "The face is one ideal slab, without steps, defects or impurities other than any that its description names, and it carries one such molecule in each cell.", "These are calculated steps on ideal slabs, and no forecast of whether or where a film grows, even where the methods agree. A rule that we built on such steps called 22 of 50 published cases of selective deposition rightly (44%), where always saying “no selectivity” gets 25."], "binding": {"value": {"quantity": "adsorption energy, which is negative where it binds. With its sign turned it's the barrier to desorption, if none lies in the way of adsorption", "eV": {"r²SCAN+rVV10": -0.3, "HSE06-D3(BJ)": -0.42, "optB88-vdW": -0.4, "rev-vdW-DF2": -0.3, "ωB97M-V": -0.36}, "agreement": "The slab's 5 methods with dispersion agree on the sign, and span 0.12 eV, or 40% of r²SCAN+rVV10's value."}, "relaxed_poses_above_the_lowest_in_r²SCAN+rVV10_eV": "0.00, 0.01, 0.01, 0.01, 0.01, 0.02. These are the relaxations' own energies, before any search for a lower magnetic state.", "held_by": "no bond or hydrogen bond, going by distances", "shortest_distances_Å": {"its P to the face's Si": 3.51}, "states": {"the surface alone": {"bonded_neighbours_Å": {"Si49": "H73 1.50, Si56 2.34, Si58 2.34, Si46 2.35", "H73": "Si49 1.50"}, "loewdin_charges_e": {"Si49": 0.14, "H73": -0.05, "mean of all atoms": 0.04}, "gap_eV": {"r²SCAN+rVV10": 2.07, "HSE06-D3(BJ)": 2.5}, "band_edges_from_the_vacuum_eV": {"r²SCAN+rVV10": {"highest_filled": -5.3, "lowest_empty": -3.23}, "HSE06-D3(BJ)": {"highest_filled": -5.52, "lowest_empty": -3.02}}, "dipole_e_Å": 0.0}, "the free molecule": {"bonded_neighbours_Å": {"P85": "Cl87 2.06, Cl88 2.06, Cl86 2.06", "Cl86": "P85 2.06"}, "loewdin_charges_e": {"P85": 0.76, "Cl86": -0.16, "mean of all atoms": 0.07}, "homo_lumo_gap_eV": {"r²SCAN+rVV10": 5.21, "HSE06-D3(BJ)": 6.04}}, "the bound molecule": {"bonded_neighbours_Å": {"Si49": "H73 1.50, Si56 2.35, Si58 2.35, Si46 2.35", "H73": "Si49 1.50", "P85": "Cl86 2.06, Cl88 2.06, Cl87 2.06", "Cl86": "P85 2.06"}, "loewdin_charges_e": {"Si49": 0.12, "H73": -0.06, "P85": 0.75, "Cl86": -0.15, "mean of all atoms": 0.04}, "gap_eV": {"r²SCAN+rVV10": 2.07, "HSE06-D3(BJ)": 2.5}, "dipole_e_Å": -0.11}}, "vibrations": {"method": "r²SCAN+rVV10, harmonic, with imaginary wavenumbers written as negative", "moving_atoms": "Cl3P", "zero_point_energy_less_the_reactants_eV": 0.01, "wavenumbers_per_cm": [494, 482, 479, 253, 183, 182, 54, 42, 29, 21, 14, 10]}, "positions_Å": "Si46 5.77 2.72 12.96; Si49 5.77 4.09 14.87; Si56 3.84 5.43 14.88; Si58 7.70 5.43 14.88; H73 5.76 3.18 16.05; P85 5.78 5.10 18.23; Cl86 5.79 6.37 19.85; Cl87 7.37 3.88 18.69; Cl88 4.19 3.88 18.72"}, "reactions": [{"sort": "a swap of its Cl for the hydrogen of the face's Si–H", "equation": "Si–H* + PCl₃ → Si–Cl* + PHCl₂", "reacting_bonds": {"where_the_path's_search_began": "at a SiH bonded to three Si", "bonds_to_form": ["Si52–Cl86", "P85–H76"], "bonds_to_break": ["Si52–H76"], "bonds_free_to_break_or_stay": ["P85–Cl86"]}, "outcome": "One saddle was found on the path.", "values": [{"quantity": "barrier, from the bound molecule to the highest saddle", "eV": {"r²SCAN+rVV10": 1.91, "HSE06-D3(BJ)": 1.88, "optB88-vdW": 1.84, "rev-vdW-DF2": 1.78, "ωB97M-V": 2.2}, "agreement": "The slab's 5 methods with dispersion span 0.42 eV, or 22% of r²SCAN+rVV10's value."}, {"quantity": "energy of the highest saddle, from the reactants apart", "eV": {"r²SCAN+rVV10": 1.61, "HSE06-D3(BJ)": 1.46, "optB88-vdW": 1.44, "rev-vdW-DF2": 1.48, "ωB97M-V": 1.84}, "agreement": "The slab's 5 methods with dispersion agree on the sign, and span 0.40 eV, or 25% of r²SCAN+rVV10's value."}, {"quantity": "reaction energy with all the products on the surface, from the reactants apart", "eV": {"r²SCAN+rVV10": -0.83, "HSE06-D3(BJ)": -1.0, "optB88-vdW": -0.9, "rev-vdW-DF2": -0.78, "ωB97M-V": -0.95}, "agreement": "The slab's 5 methods with dispersion agree on the sign, and span 0.22 eV, or 27% of r²SCAN+rVV10's value."}, {"quantity": "reaction energy with the by-product in the gas, from the reactants apart", "eV": {"r²SCAN+rVV10": -0.57, "HSE06-D3(BJ)": -0.66, "optB88-vdW": -0.55, "rev-vdW-DF2": -0.52, "ωB97M-V": -0.65}, "agreement": "The slab's 5 methods with dispersion agree on the sign, and span 0.14 eV, or 25% of r²SCAN+rVV10's value."}, {"quantity": "desorption energy of the by-product, which includes the surface's relaxation afterwards, with no barrier searched for", "eV": {"r²SCAN+rVV10": 0.26, "HSE06-D3(BJ)": 0.34, "optB88-vdW": 0.35, "rev-vdW-DF2": 0.26, "ωB97M-V": 0.3}, "agreement": "The slab's 5 methods with dispersion agree on the sign, and span 0.09 eV, or 35% of r²SCAN+rVV10's value."}], "states": [{"state": "the path's start", "is": "a minimum", "energy_eV": -0.29, "lengths_Å": {"Si52–Cl86": 4.17, "P85–H76": 2.55, "Si52–H76": 1.5, "P85–Cl86": 2.06}, "bonded_neighbours_Å": {"Si52": "H76 1.50, Si59 2.34, Si57 2.34, Si47 2.34", "H76": "Si52 1.50", "P85": "Cl88 2.06, Cl87 2.06, Cl86 2.06", "Cl86": "P85 2.06"}, "loewdin_charges_e": {"Si52": 0.15, "H76": -0.08, "P85": 0.75, "Cl86": -0.16, "mean of all atoms": 0.04}, "gap_eV": {"r²SCAN+rVV10": 2.07, "HSE06-D3(BJ)": 2.5}, "dipole_e_Å": -0.13}, {"state": "the saddle", "is": "a saddle", "energy_eV": 1.61, "lengths_Å": {"Si52–Cl86": 2.23, "P85–H76": 1.58, "Si52–H76": 2.13, "P85–Cl86": 2.35}, "angles_deg": {"H76–Si52–Cl86": 67, "P85–Cl86–Si52": 93, "Si52–H76–P85": 126, "Cl86–P85–H76": 73}, "imaginary_wavenumber_per_cm": 148, "bonded_neighbours_Å": {"Si52": "Cl86 2.23, Si59 2.35, Si57 2.36, Si47 2.39", "H76": "P85 1.58", "P85": "H76 1.58, Cl87 2.05, Cl88 2.27, Cl86 2.35", "Cl86": "Si52 2.23, P85 2.35"}, "loewdin_charges_e": {"Si52": 0.31, "H76": -0.14, "P85": 0.65, "Cl86": -0.07, "mean of all atoms": 0.04}, "gap_eV": {"r²SCAN+rVV10": 1.93, "HSE06-D3(BJ)": 2.39}, "dipole_e_Å": -0.62}, {"state": "the path's end", "is": "a minimum", "energy_eV": -0.83, "lengths_Å": {"Si52–Cl86": 2.1, "P85–H76": 1.42, "Si52–H76": 4.7, "P85–Cl86": 3.61}, "bonded_neighbours_Å": {"Si52": "Cl86 2.10, Si57 2.34, Si59 2.34, Si47 2.35", "H76": "P85 1.42", "P85": "H76 1.42, Cl88 2.06, Cl87 2.07", "Cl86": "Si52 2.10"}, "loewdin_charges_e": {"Si52": 0.36, "H76": 0.04, "P85": 0.57, "Cl86": -0.25, "mean of all atoms": 0.04}, "gap_eV": {"r²SCAN+rVV10": 2.07, "HSE06-D3(BJ)": 2.51}, "dipole_e_Å": -0.32}, {"state": "the surface after the step", "is": "a minimum", "lengths_Å": {"Si52–Cl86": 2.09}, "bonded_neighbours_Å": {"Si52": "Cl86 2.09, Si57 2.34, Si59 2.34, Si47 2.35", "Cl86": "Si52 2.09"}, "loewdin_charges_e": {"Si52": 0.37, "Cl86": -0.25, "mean of all atoms": 0.04}, "gap_eV": {"r²SCAN+rVV10": 2.07, "HSE06-D3(BJ)": 2.51}, "band_edges_from_the_vacuum_eV": {"r²SCAN+rVV10": {"highest_filled": -5.46, "lowest_empty": -3.39}, "HSE06-D3(BJ)": {"highest_filled": -5.7, "lowest_empty": -3.19}}, "dipole_e_Å": -0.12}, {"state": "the leaving gas", "is": "a molecule of PHCl₂", "lengths_Å": {"P85–H76": 1.42}, "bonded_neighbours_Å": {"H76": "P85 1.42", "P85": "H76 1.42, Cl88 2.06, Cl87 2.06"}, "loewdin_charges_e": {"H76": 0.05, "P85": 0.58, "mean of all atoms": 0.07}, "homo_lumo_gap_eV": {"r²SCAN+rVV10": 4.78, "HSE06-D3(BJ)": 5.66}}], "vibrations_at_its_top": {"method": "r²SCAN+rVV10, harmonic, with imaginary wavenumbers written as negative", "moving_atoms": "H2Cl3PSi2", "zero_point_energy_less_the_reactants_eV": -0.01, "wavenumbers_per_cm": [2147, 1362, 1064, 845, 651, 624, 499, 448, 389, 372, 360, 325, 278, 226, 194, 165, 155, 123, 88, 85, 60, 51, 30, -143]}, "positions_Å": {"the saddle": "Si47 9.60 8.13 13.05; Si52 9.58 9.59 14.95; Si57 7.66 10.95 14.79; Si59 11.55 10.87 14.95; H76 10.66 8.02 15.90; P85 10.20 7.22 17.18; Cl86 8.78 9.07 16.96; Cl87 11.82 7.98 18.18; Cl88 9.03 6.87 19.09", "the surface after the step": "Si47 9.61 8.15 12.98; Si52 9.61 9.57 14.85; Si57 7.67 10.89 14.87; Si59 11.54 10.89 14.87; Cl86 9.61 8.45 16.61"}}, {"sort": "exchange of its Cl with the face's Si–H", "equation": "Si–H* + PCl₃ → Si–PCl₂* + HCl", "reacting_bonds": {"where_the_path's_search_began": "at a SiH bonded to three Si, with that group's own hydrogen", "bonds_to_form": ["H73–Cl87", "P85–Si49"], "bonds_to_break": ["Si49–H73", "P85–Cl87"]}, "outcome": "One saddle was found on the path.", "values": [{"quantity": "barrier, from the bound molecule to the highest saddle", "eV": {"r²SCAN+rVV10": 2.04, "HSE06-D3(BJ)": 2.16, "optB88-vdW": 1.86, "rev-vdW-DF2": 1.82}, "agreement": "The slab's 4 methods with dispersion span 0.34 eV, or 17% of r²SCAN+rVV10's value."}, {"quantity": "energy of the highest saddle, from the reactants apart", "eV": {"r²SCAN+rVV10": 1.74, "HSE06-D3(BJ)": 1.75, "optB88-vdW": 1.46, "rev-vdW-DF2": 1.52}, "agreement": "The slab's 4 methods with dispersion agree on the sign, and span 0.29 eV, or 17% of r²SCAN+rVV10's value."}, {"quantity": "reaction energy with all the products on the surface, from the reactants apart", "eV": {"r²SCAN+rVV10": -0.26, "HSE06-D3(BJ)": -0.51, "optB88-vdW": -0.32, "rev-vdW-DF2": -0.24}, "agreement": "The slab's 4 methods with dispersion agree on the sign, and span 0.27 eV, or 104% of r²SCAN+rVV10's value."}, {"quantity": "reaction energy with the by-product in the gas, from the reactants apart", "eV": {"r²SCAN+rVV10": 0.0, "HSE06-D3(BJ)": -0.24, "optB88-vdW": -0.05, "rev-vdW-DF2": -0.01}, "agreement": "The slab's 4 methods with dispersion span 0.24 eV."}, {"quantity": "desorption energy of the by-product, which includes the surface's relaxation afterwards, with no barrier searched for", "eV": {"r²SCAN+rVV10": 0.26, "HSE06-D3(BJ)": 0.27, "optB88-vdW": 0.27, "rev-vdW-DF2": 0.23}, "agreement": "The slab's 4 methods with dispersion agree on the sign, and span 0.04 eV, or 15% of r²SCAN+rVV10's value."}], "states": [{"state": "the saddle", "is": "a saddle", "energy_eV": 1.74, "lengths_Å": {"H73–Cl87": 1.9, "P85–Si49": 2.6, "Si49–H73": 1.64, "P85–Cl87": 2.64}, "angles_deg": {"Si49–H73–Cl87": 162, "P85–Cl87–H73": 55, "H73–Si49–P85": 57, "Cl87–P85–Si49": 84}, "imaginary_wavenumber_per_cm": 300, "bonded_neighbours_Å": {"Si49": "H73 1.64, Si58 2.36, Si56 2.36, Si46 2.46, P85 2.60", "H73": "Si49 1.64", "P85": "Cl88 2.04, Cl86 2.11, Cl87 2.64, Si49 2.60", "Cl87": "P85 2.64"}, "loewdin_charges_e": {"Si49": 0.04, "H73": 0.06, "P85": 0.68, "Cl87": -0.39, "mean of all atoms": 0.04}, "gap_eV": {"r²SCAN+rVV10": 0.84, "HSE06-D3(BJ)": 1.22}, "dipole_e_Å": -0.38}, {"state": "the path's end", "is": "a minimum", "energy_eV": -0.26, "lengths_Å": {"H73–Cl87": 1.32, "P85–Si49": 2.35, "Si49–H73": 4.39, "P85–Cl87": 3.51}, "bonded_neighbours_Å": {"Si49": "Si58 2.35, Si56 2.35, Si46 2.37, P85 2.35", "H73": "Cl87 1.32", "P85": "Cl86 2.06, Cl88 2.06, Si49 2.35", "Cl87": "H73 1.32"}, "loewdin_charges_e": {"Si49": 0.09, "H73": 0.21, "P85": 0.46, "Cl87": -0.23, "mean of all atoms": 0.04}, "gap_eV": {"r²SCAN+rVV10": 2.03, "HSE06-D3(BJ)": 2.47}, "dipole_e_Å": -0.38}, {"state": "the surface after the step", "is": "a minimum", "lengths_Å": {"P85–Si49": 2.36}, "bonded_neighbours_Å": {"Si49": "Si58 2.35, Si56 2.35, Si46 2.37, P85 2.36", "P85": "Cl86 2.07, Cl88 2.07, Si49 2.36"}, "loewdin_charges_e": {"Si49": 0.09, "P85": 0.45, "mean of all atoms": 0.04}, "gap_eV": {"r²SCAN+rVV10": 2.03, "HSE06-D3(BJ)": 2.47}, "band_edges_from_the_vacuum_eV": {"r²SCAN+rVV10": {"highest_filled": -5.56, "lowest_empty": -3.53}, "HSE06-D3(BJ)": {"highest_filled": -5.82, "lowest_empty": -3.34}}, "dipole_e_Å": -0.19}]}, {"sort": "scission of its P–Cl bond", "equation": "PCl₃ → PCl₂* + Cl*, opening one of the face's Si–Si bonds", "reacting_bonds": {"where_the_path's_search_began": "with the molecule's P brought to a SiH bonded to three Si, and its Cl to a SiH bonded to three Si, across the bond between those", "bonds_to_form": ["P85–Si49", "Cl86–Si58"], "bonds_to_break": ["P85–Cl86", "Si49–Si58"]}, "outcome": "One saddle was found on the path. The product has a lower form, which a learned potential found and DFT relaxed, and the way to it wasn't calculated. The reaction energy is that form's.", "values": [{"quantity": "barrier, from the bound molecule to the highest saddle", "eV": {"r²SCAN+rVV10": 2.26, "HSE06-D3(BJ)": 2.44, "optB88-vdW": 2.05, "rev-vdW-DF2": 2.02}, "agreement": "The slab's 4 methods with dispersion span 0.42 eV, or 19% of r²SCAN+rVV10's value."}, {"quantity": "energy of the highest saddle, from the reactants apart", "eV": {"r²SCAN+rVV10": 1.96, "HSE06-D3(BJ)": 2.03, "optB88-vdW": 1.65, "rev-vdW-DF2": 1.71}, "agreement": "The slab's 4 methods with dispersion agree on the sign, and span 0.38 eV, or 19% of r²SCAN+rVV10's value."}, {"quantity": "reaction energy with all the products on the surface, from the reactants apart", "eV": {"r²SCAN+rVV10": 0.18, "HSE06-D3(BJ)": -0.09, "optB88-vdW": 0.11, "rev-vdW-DF2": 0.2}, "agreement": "The slab's 4 methods with dispersion disagree on the sign, and span 0.29 eV, or 161% of r²SCAN+rVV10's value."}], "states": [{"state": "the saddle", "is": "a saddle", "energy_eV": 1.96, "lengths_Å": {"P85–Si49": 2.65, "Cl86–Si58": 2.52, "P85–Cl86": 2.74, "Si49–Si58": 2.42}, "angles_deg": {"Cl86–P85–Si49": 95, "Si58–Si49–P85": 79, "P85–Cl86–Si58": 76, "Si49–Si58–Cl86": 107}, "imaginary_wavenumber_per_cm": 167, "bonded_neighbours_Å": {"Si49": "H73 1.51, Si56 2.35, Si58 2.42, Si46 2.44, P85 2.65", "Si58": "H82 1.50, Si51 2.38, Si40 2.41, Si49 2.42, Cl86 2.52", "P85": "Cl87 2.03, Cl88 2.09, Si49 2.65", "Cl86": "Si58 2.52"}, "loewdin_charges_e": {"Si49": 0.09, "Si58": 0.29, "P85": 0.66, "Cl86": -0.39, "mean of all atoms": 0.04}, "gap_eV": {"r²SCAN+rVV10": 0.6, "HSE06-D3(BJ)": 0.92}, "dipole_e_Å": -0.28}, {"state": "the settled product", "bonded_neighbours_Å": {"Si49": "H73 1.49, P85 2.34, Si56 2.34, Si46 2.38", "Si58": "H82 1.49, Cl86 2.07, Si51 2.32, Si40 2.33", "P85": "Cl88 2.07, Cl87 2.07, Si49 2.34", "Cl86": "Si58 2.07"}, "loewdin_charges_e": {"Si49": 0.22, "Si58": 0.48, "P85": 0.45, "Cl86": -0.22, "mean of all atoms": 0.04}, "gap_eV": {"r²SCAN+rVV10": 2.04, "HSE06-D3(BJ)": 2.48}, "dipole_e_Å": -0.3}]}], "rates": {"about": "Rates are by transition-state theory, from each named method's energies on r²SCAN+rVV10's structures, with a value for each temperature. The spread is the range of the methods' logarithms. rev-vdW-DF2 and optB88-vdW are close kin, so their agreement shows little. Gases are ideal, with their translation, rigid rotation, symmetry number and spin. Calculated vibrations are r²SCAN+rVV10's harmonic ones, of the whole molecule and of the surface's light atoms that it engages. A small imaginary one counts as real, and any under 50 cm⁻¹ is raised to that. Estimated vibrations come from a rule of ours, which turns a gas's rigid motions into soft vibrations and is fitted to calculated ones, so their prefactors are only typical ones. On 919 calculated states, most of them outside that fit, it misses the free energy's thermal part by 12% on average (about 13-fold in a rate at 280 °C), and by far more with bulky ligands, so it's shifted to match a like calculated state where there is one. Every site is taken to cover 0.2 nm², to match the calculated one, to ignore its neighbours and to trap each molecule that strikes it while it's empty. Desorption follows from that by detailed balance. “At once” marks a constant over kT/h, about 10¹³ s⁻¹, where this theory fails and no spread is given. A reaction's rate is how fast an unreacted site is converted for good, if that were its only reaction. A product can fall back until its by-product leaves, or until a further step uses it up, which is assumed to take a second. Only the time that a site spends unreacted is counted, so a rate can exceed that step's. The rate includes the wait for a molecule, so it can't exceed the collisions, and methods that all reach that limit may still differ on the barrier. Tunnelling, other conformers and a weakly bound molecule's free gliding are left out, so the spread isn't the whole error. These are single steps on an ideal face, and not rates of growth.", "celsius": [150, 250, 350, 450], "gas_pressure_Pa": 10, "log10_collisions_with_a_site_per_second": [4.3, 4.3, 4.3, 4.2], "the_whole_molecule": {"vibrations": "calculated", "entropy_of_adsorption_J_per_mol_K_at_250_C_and_1_bar": -148, "desorption": {"log10_rate_constant_per_second": {"r²SCAN+rVV10": ["at once", "at once", "at once", "at once"], "rev-vdW-DF2": ["at once", "at once", "at once", "at once"], "optB88-vdW": [12.3, 13.0, "at once", "at once"], "HSE06-D3(BJ)": [12.2, 12.9, "at once", "at once"], "ωB97M-V": [12.8, "at once", "at once", "at once"]}}, "log10_share_of_sites_taken_if_it_did_not_react": {"r²SCAN+rVV10": [-9.2, -9.7, -10.0, -10.2], "rev-vdW-DF2": [-9.2, -9.7, -10.0, -10.2], "optB88-vdW": [-8.0, -8.7, -9.2, -9.5], "HSE06-D3(BJ)": [-7.8, -8.6, -9.1, -9.4], "ωB97M-V": [-8.5, -9.1, -9.5, -9.8], "spread": [1.4, 1.1, 0.9, 0.8]}}, "reactions": [{"equation": "Si–H* + PCl₃ → Si–Cl* + PHCl₂", "vibrations": "calculated", "over_its_transition_state_from_the_bound_molecule": {"log10_prefactor_per_second_at_250_C": 12.1, "arrhenius_activation_energy_eV_at_250_C": {"r²SCAN+rVV10": 1.89, "rev-vdW-DF2": 1.76, "optB88-vdW": 1.82, "HSE06-D3(BJ)": 1.85, "ωB97M-V": 2.17}, "log10_rate_constant_per_second": {"r²SCAN+rVV10": [-10.4, -6.1, -3.2, -1.1], "rev-vdW-DF2": [-8.8, -4.8, -2.1, -0.1], "optB88-vdW": [-9.6, -5.4, -2.6, -0.6], "HSE06-D3(BJ)": [-10.0, -5.8, -2.9, -0.8], "ωB97M-V": [-13.8, -8.8, -5.5, -3.1], "spread": [5.0, 4.0, 3.4, 3.0]}}, "log10_reverse_rate_constant_per_second": {"r²SCAN+rVV10": [-16.8, -11.3, -7.6, -5.0], "rev-vdW-DF2": [-14.6, -9.6, -6.2, -3.7], "optB88-vdW": [-15.5, -10.3, -6.8, -4.3], "HSE06-D3(BJ)": [-17.1, -11.6, -7.9, -5.2], "ωB97M-V": [-20.9, -14.7, -10.5, -7.4], "spread": [6.3, 5.1, 4.3, 3.7]}, "desorption_of_its_by_product": "at once", "log10_chance_that_a_colliding_molecule_reacts_before_it_leaves": {"r²SCAN+rVV10": [-23.9, -20.1, -17.4, -15.5], "rev-vdW-DF2": [-22.3, -18.8, -16.4, -14.6], "optB88-vdW": [-21.9, -18.4, -16.1, -14.3], "HSE06-D3(BJ)": [-22.2, -18.7, -16.2, -14.5], "ωB97M-V": [-26.6, -22.2, -19.3, -17.1], "spread": [4.7, 3.8, 3.2, 2.8]}, "log10_rate_per_site_per_second_if_it_were_the_only_reaction": {"r²SCAN+rVV10": [-19.6, -15.8, -13.2, -11.3], "rev-vdW-DF2": [-18.0, -14.5, -12.1, -10.3], "optB88-vdW": [-17.5, -14.1, -11.8, -10.1], "HSE06-D3(BJ)": [-17.8, -14.4, -12.0, -10.2], "ωB97M-V": [-22.2, -17.9, -15.0, -12.8], "spread": [4.7, 3.8, 3.2, 2.7]}}, {"equation": "Si–H* + PCl₃ → Si–PCl₂* + HCl", "vibrations": "calculated and estimated", "over_its_transition_state_from_the_bound_molecule": {"log10_prefactor_per_second_at_250_C": 12.6, "log10_rate_constant_per_second": {"r²SCAN+rVV10": [-10.8, -6.3, -3.3, -1.1], "rev-vdW-DF2": [-8.2, -4.2, -1.5, 0.4], "optB88-vdW": [-8.7, -4.6, -1.9, 0.1], "HSE06-D3(BJ)": [-12.3, -7.5, -4.3, -2.0], "spread": [4.1, 3.3, 2.8, 2.4]}}, "log10_rate_per_site_per_second_if_it_were_the_only_reaction": {"r²SCAN+rVV10": [-20.0, -16.0, -13.3, -11.3], "rev-vdW-DF2": [-17.4, -13.9, -11.5, -9.8], "optB88-vdW": [-16.7, -13.4, -11.1, -9.4], "HSE06-D3(BJ)": [-20.1, -16.1, -13.4, -11.4], "spread": [3.4, 2.7, 2.3, 2.0]}}, {"equation": "PCl₃ → PCl₂* + Cl*, opening one of the face's Si–Si bonds", "note": "By r²SCAN+rVV10 at 450 °C its product mostly falls back, so its rate rests on the assumed further step, and would be higher if that is quicker.", "vibrations": "calculated and estimated", "over_its_transition_state_from_the_bound_molecule": {"log10_prefactor_per_second_at_250_C": 12.1, "log10_rate_constant_per_second": {"r²SCAN+rVV10": [-15.2, -10.0, -6.5, -3.9], "rev-vdW-DF2": [-12.3, -7.6, -4.5, -2.2], "optB88-vdW": [-12.7, -7.9, -4.7, -2.4], "HSE06-D3(BJ)": [-17.3, -11.7, -7.9, -5.1], "spread": [5.0, 4.1, 3.4, 2.9]}}, "log10_rate_per_site_per_second_if_it_were_the_only_reaction": {"r²SCAN+rVV10": [-24.4, -19.7, -16.5, -14.6], "rev-vdW-DF2": [-21.4, -17.3, -15.1, -14.7], "optB88-vdW": [-20.6, -16.7, -14.4, -14.0], "HSE06-D3(BJ)": [-25.2, -20.3, -17.0, -14.6], "spread": [4.6, 3.6, 2.6, 0.7]}}]}, "run_times": ["placing of the adsorbate's starts, by geometry alone: 3 s on 4 vCPUs (AMD EPYC).", "relaxations with a learned potential, and not DFT, 2 runs (88 atoms): 1 to 19 s each on one shared H100.", "anneals by molecular dynamics, and relaxations with a learned potential, and not DFT, 4 runs (84 to 88 atoms): 47 to 55 s each on one shared H100.", "search for poses with the learned potential PET-MAD-S 1.6.0 and D3 (88 atoms): 779 s on 16 vCPUs (AMD EPYC).", "r²SCAN+rVV10 relaxation, with the learned potential PET-MAD choosing the steps, 14 runs (84 to 88 atoms): 38 to 220 s each on 16 vCPUs (AMD EPYC, Intel Xeon).", "r²SCAN+rVV10 single point, with a search for lower electronic states, 18 runs (84 to 88 atoms): 56 to 246 s each on 16 vCPUs (AMD EPYC, Intel Xeon).", "r²SCAN+rVV10 relaxation of a molecule in the DFT code, with the learned potential PET-MAD choosing the steps, 3 runs (2 to 4 atoms): 43 to 83 s each on 8 vCPUs (Intel Xeon).", "r²SCAN+rVV10 single point of a molecule in the DFT code, with a search for lower electronic states, 3 runs (2 to 4 atoms): 17 to 97 s each on 8 vCPUs (AMD EPYC, Intel Xeon).", "search for the step's paths with the learned potential PET-MAD and D3(BJ), 3 runs (88 atoms): 2,247 to 3,440 s each on 16 vCPUs (AMD EPYC).", "first guesses at the step's saddles with the learned potential PET-MAD and D3(BJ), 3 runs (88 atoms): 142 to 294 s each on 16 vCPUs (AMD EPYC, Intel Xeon).", "searches for saddles and their ends with a learned potential, and not DFT, 9 runs (88 atoms): 13 to 427 s each on one shared H100.", "turning groups about their bonds, with no energies, 3 runs: 3 s each on 4 vCPUs (AMD EPYC).", "checks of the proposed structures with the learned potential PET-MAD and D3(BJ), 3 runs (88 atoms): 81 to 123 s each on 8 vCPUs (AMD EPYC).", "r²SCAN+rVV10 search for saddles and their ends in the DFT code, with the learned potential PET-MAD choosing the steps, 3 runs (88 atoms): 445 to 866 s each on 32 vCPUs (AMD EPYC, Intel Xeon).", "rev-vdW-DF2 single point of a molecule in the DFT code, with a search for lower electronic states, 3 runs (2 to 4 atoms): 14 to 66 s each on 8 vCPUs (AMD EPYC, Intel Xeon).", "optB88-vdW single point of a molecule in the DFT code, with a search for lower electronic states, 3 runs (2 to 4 atoms): 14 to 61 s each on 8 vCPUs (AMD EPYC, Intel Xeon).", "HSE06-D3(BJ) single point of a molecule in the DFT code, with a search for lower electronic states, 3 runs (2 to 4 atoms): 15 to 69 s each on 8 vCPUs (AMD EPYC, Intel Xeon).", "rev-vdW-DF2 single point, with a search for lower electronic states, 3 runs (84 to 88 atoms): 33 to 101 s each on 16 vCPUs (AMD EPYC, Intel Xeon).", "optB88-vdW single point, with a search for lower electronic states, 3 runs (84 to 88 atoms): 45 to 146 s each on 16 vCPUs (AMD EPYC, Intel Xeon).", "HSE06-D3(BJ) single point, with a search for lower electronic states, 3 runs (84 to 88 atoms): 234 to 428 s each on 16 vCPUs (AMD EPYC, Intel Xeon).", "rev-vdW-DF2 single points on 4 structures in the DFT code, with a search for lower electronic states, 2 runs (88 atoms): 174 to 295 s each on 16 vCPUs (AMD EPYC).", "optB88-vdW single points on 4 structures in the DFT code, with a search for lower electronic states, 2 runs (88 atoms): 171 to 190 s each on 16 vCPUs (AMD EPYC).", "HSE06-D3(BJ) single points on 4 structures in the DFT code, with a search for lower electronic states, 2 runs (88 atoms): 971 to 2,695 s each on 16 vCPUs (AMD EPYC, Intel Xeon).", "ωB97M-V single point, with a search for lower electronic states, 3 runs (84 to 88 atoms): 1,289 to 3,301 s each on 16 vCPUs (AMD EPYC, Intel Xeon).", "rev-vdW-DF2 single points on 3 structures in the DFT code, with a search for lower electronic states (88 atoms): 417 s on 16 vCPUs (Intel Xeon).", "optB88-vdW single points on 3 structures in the DFT code, with a search for lower electronic states (88 atoms): 406 s on 16 vCPUs (Intel Xeon).", "HSE06-D3(BJ) single points on 3 structures in the DFT code, with a search for lower electronic states (88 atoms): 2,735 s on 16 vCPUs (Intel Xeon).", "ωB97M-V single point of a molecule in the DFT code, with a search for lower electronic states, 2 runs (4 atoms): 38 to 54 s each on 8 vCPUs (AMD EPYC, Intel Xeon).", "ωB97M-V single points on 4 structures in the DFT code, with a search for lower electronic states (88 atoms): 11,815 s on 16 vCPUs (Intel Xeon).", "r²SCAN+rVV10 force constants by finite differences in the DFT code, 8 runs (84 to 88 atoms): 102 to 1,154 s each on 16 vCPUs (AMD EPYC, Intel Xeon).", "r²SCAN+rVV10 force constants by finite differences in the DFT code, 2 runs (4 atoms): 106 to 127 s each on 8 vCPUs (Intel Xeon)."]}